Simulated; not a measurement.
{"formula": "CaMg8Zn4", "space_group": "I4/mmm", "property": "plasma frequency and Fermi velocity", "method": {"name": "r²SCAN", "program": "The DFT code and BoltzTraP2 26.3.1", "known_error": "In our tests on 28 metals, its plasma frequencies missed the measured ones by 13% in the median and were mostly too high, most of all in the magnets Fe and FeSn, at 1.7 and 2.6 times the measured."}, "notes": ["BoltzTraP2 interpolated the bands from 1503 irreducible k-points. The sums over the Fermi surface are at 300 K, without spin–orbit coupling. The plasma frequency is Drude's, unscreened. All electrons are taken to have one mean free path λ, which isn't calculated. Correlations that make electrons heavier are left out."], "values": {"plasma_frequency_eV": 5.25, "rms_fermi_velocity_1e5_m_per_s": 8.08, "resistivity_times_mean_free_path_1e-16_ohm_m2": 15.4, "lowest_plasma_frequency_eV": 4.87, "highest_plasma_frequency_eV": 5.95, "resistivity_times_mean_free_path_along_best_axis_1e-16_ohm_m2": 13.0, "resistivity_times_mean_free_path_along_worst_axis_1e-16_ohm_m2": 16.9}, "structure": {"cell": {"a": 9.781, "c": 5.494}, "sites": [["Ca", "2a", 0, 0, 0], ["Mg", "8i", 0.347, 0, 0], ["Mg", "8j", 0.2848, 0.5, 0], ["Zn", "8f", 0.25, 0.25, 0.25]], "relaxed_in": "r²SCAN", "starting_structure": "a calculated one from the Alexandria database"}, "ground_state": {"method": "r²SCAN", "program": "dft", "energy_above_hull_meV_per_atom": 1, "magnetic_order": "none"}, "notes_on_the_results": {"notes": ["The plasma frequency is 4.87 eV in the ab plane and 5.95 along c, with a root mean square of 5.25. On their own k-mesh, these sums have 0.33 states per eV and atom at the Fermi level.", "The resistivity times λ is 16.9 × 10⁻¹⁶ Ω m² in the ab plane and 13.0 along c, with a harmonic mean of 15.4."]}, "run_times": {"this_property": ["r²SCAN single point with band energies (13 atoms, 160 k-points, bands at 42 k-points): 23 s on 4 vCPUs (AMD EPYC).", "r²SCAN single point with band energies, 8 runs (13 atoms, 160 k-points): from 11 s (bands at 84 k-points) to 47 s (bands at 1,503 k-points) on 16 vCPUs (AMD EPYC), summing to 3.1 min.", "BoltzTraP2, band interpolation and Boltzmann transport, 5 runs (13 atoms, 7 bands): from 7 s (42 irreducible k-points) to 26 s (1,503 irreducible k-points) on 4 vCPUs (AMD EPYC), summing to 70 s.", "Together these used 56 vCPU-minutes."]}}